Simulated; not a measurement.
{"series": "Core levels after a step on several surfaces: first Si₂Cl₆ binds at X–H and loses Cl as HCl; and in this step an H atom takes the grafted group's Cl, as HCl", "what_changes": "the surface", "about": "These values are gathered from the members' own records, and the series may have further members that aren't given here. A pair of members is compared in the methods that have both. The methods disagree on it if two put it in opposite orders, each by more than any stated margin, and it's otherwise too close to tell if one is within that margin. Signs are counted likewise. A percentage is null where the mean size is within the margin. Agreement between methods doesn't show that they're right.", "quantities": [{"quantity": "Si 2p3/2 binding energy from the clean face's vacuum level, in eV", "methods_and_checks": ["Plane-wave PAW DFT in VASP 6.6.1, as the difference of total energies with and without a core hole, corrected on a surface for the hole's periodic images. Each functional takes the same structure, which r²SCAN+rVV10 in our DFT code relaxed, mostly from a learned potential's proposal. Each element's binding energies are tied to one measured line, so the functionals' agreement on their size shows little, and it's their changes between members that test them. The runs have a frozen core, and on our test molecules r²SCAN's 2p shifts of Al, Si, P and S were on average 6 to 7% larger than all-electron PySCF's, by up to 0.6 eV, and some metals' were off by as large a share or more. A small shift whose initial- and final-state parts nearly cancel can be off by a larger one. A member with unlike atoms of an element gives the sort that its note names. Unless the quantity names an element, that atom can be of another element from one member to the next, as the one that binds comes first. Outside metals each face has its own zero, its vacuum level, so a change of binding energy between faces includes that of their potentials, and spectra wouldn't show it as it stands. Members can differ in their site and coverage, and their own records have the known errors."], "members": [{"member": "α-cristobalite SiO₂(101) with 4.9 single silanols per nm²", "note": "2p3/2 of Si in Cl4Si2, bonded to Cl and Si, and to O of the surface; its sort is unchecked against measurements", "r²SCAN": 107.75, "HSE06": 107.87, "PBEsol": 107.63}, {"member": "β-Si₃N₄(0001) with 6.0 NH₂ and 6.0 NH per nm²", "note": "2p3/2 of Si in Cl4Si2, bonded to Cl and Si, and to N of the surface; its own record has a doubt; its sort is unchecked against measurements. Its energy was slow to settle, probably as electrons drifted into a level that the hole pulls down, so every functional's value may include some or all of that transfer.", "HSE06": 105.66, "PBEsol": 105.3}]}, {"quantity": "Cl 2p3/2 binding energy from the clean face's vacuum level, in eV", "methods_and_checks": ["Plane-wave PAW DFT in VASP 6.6.1, as the difference of total energies with and without a core hole, corrected on a surface for the hole's periodic images. Each functional takes the same structure, which r²SCAN+rVV10 in our DFT code relaxed, mostly from a learned potential's proposal. Each element's binding energies are tied to one measured line, so the functionals' agreement on their size shows little, and it's their changes between members that test them. The runs have a frozen core, and on our test molecules r²SCAN's 2p shifts of Al, Si, P and S were on average 6 to 7% larger than all-electron PySCF's, by up to 0.6 eV, and some metals' were off by as large a share or more. A small shift whose initial- and final-state parts nearly cancel can be off by a larger one. A member with unlike atoms of an element gives the sort that its note names. Unless the quantity names an element, that atom can be of another element from one member to the next, as the one that binds comes first. Outside metals each face has its own zero, its vacuum level, so a change of binding energy between faces includes that of their potentials, and spectra wouldn't show it as it stands. Members can differ in their site and coverage, and their own records have the known errors."], "members": [{"member": "α-cristobalite SiO₂(101) with 4.9 single silanols per nm²", "note": "2p3/2 of Cl in Cl4Si2, bonded to Si; its sort is unchecked against measurements", "r²SCAN": 205.79, "HSE06": 205.8, "PBEsol": 205.72}, {"member": "β-Si₃N₄(0001) with 6.0 NH₂ and 6.0 NH per nm²", "note": "2p3/2 of Cl in Cl4Si2, bonded to Si; its sort is unchecked against measurements", "r²SCAN": 204.53, "HSE06": 204.55, "PBEsol": 204.41}], "agreement": {"margin": 0.1, "all methods": {"on_each_member's_sign": {"agree": 2, "disagree": 0}, "on_each_pair's_order": {"agree": 1, "disagree": 0}}, "HSE06 against r²SCAN": {"on_each_member's_sign": {"agree": 2, "disagree": 0}, "on_each_pair's_order": {"agree": 1, "disagree": 0}, "mean_difference": 0.015, "mean_absolute_difference_as_percent_of_the_mean_size": 0.0, "mean_absolute_difference_in_changes_between_members_as_percent_of_their_mean_size": 0.8}, "PBEsol against r²SCAN": {"on_each_member's_sign": {"agree": 2, "disagree": 0}, "on_each_pair's_order": {"agree": 1, "disagree": 0}, "mean_difference": -0.095, "mean_absolute_difference_as_percent_of_the_mean_size": 0.0, "mean_absolute_difference_in_changes_between_members_as_percent_of_their_mean_size": 4.0}}}, {"quantity": "shift from the substrate's own line, of a surface atom that the species has changed, in eV", "methods_and_checks": ["Plane-wave PAW DFT in VASP 6.6.1, as the difference of total energies with and without a core hole, corrected on a surface for the hole's periodic images. Each functional takes the same structure, which r²SCAN+rVV10 in our DFT code relaxed, mostly from a learned potential's proposal. Each element's binding energies are tied to one measured line, so the functionals' agreement on their size shows little, and it's their changes between members that test them. The runs have a frozen core, and on our test molecules r²SCAN's 2p shifts of Al, Si, P and S were on average 6 to 7% larger than all-electron PySCF's, by up to 0.6 eV, and some metals' were off by as large a share or more. A small shift whose initial- and final-state parts nearly cancel can be off by a larger one. A member with unlike atoms of an element gives the sort that its note names. Unless the quantity names an element, that atom can be of another element from one member to the next, as the one that binds comes first. Outside metals each face has its own zero, its vacuum level, so a change of binding energy between faces includes that of their potentials, and spectra wouldn't show it as it stands. Members can differ in their site and coverage, and their own records have the known errors."], "members": [{"member": "α-cristobalite SiO₂(101) with 4.9 single silanols per nm²", "note": "1s of surface O bonded to Si, and to Si of the species; its sort is unchecked against measurements", "r²SCAN": -0.03, "HSE06": -0.04, "PBEsol": -0.02}, {"member": "β-Si₃N₄(0001) with 6.0 NH₂ and 6.0 NH per nm²", "note": "1s of surface N bonded to H and Si, and to Si of the species; its sort is unchecked against measurements", "r²SCAN": 1.19, "HSE06": 1.19, "PBEsol": 1.12}], "agreement": {"margin": 0.1, "all methods": {"on_each_member's_sign": {"agree": 1, "disagree": 0, "too_close_to_tell": 1}, "on_each_pair's_order": {"agree": 1, "disagree": 0}}, "HSE06 against r²SCAN": {"on_each_member's_sign": {"agree": 1, "disagree": 0, "too_close_to_tell": 1}, "on_each_pair's_order": {"agree": 1, "disagree": 0}, "mean_difference": -0.005, "mean_absolute_difference_as_percent_of_the_mean_size": 0.8, "mean_absolute_difference_in_changes_between_members_as_percent_of_their_mean_size": 0.8}, "PBEsol against r²SCAN": {"on_each_member's_sign": {"agree": 1, "disagree": 0, "too_close_to_tell": 1}, "on_each_pair's_order": {"agree": 1, "disagree": 0}, "mean_difference": -0.03, "mean_absolute_difference_as_percent_of_the_mean_size": 6.6, "mean_absolute_difference_in_changes_between_members_as_percent_of_their_mean_size": 6.6}}}]}